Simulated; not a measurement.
{"formula": "CeScNi2Ge2", "space_group": "P-3m1", "property": "relaxed structure and formation energy", "method": {"name": "r²SCAN", "program": "dft", "known_error": "On alloys and other crystals with few anions or none in our tests, it missed measured formation enthalpies by 0.05 eV per atom and volumes by 1.5% on average. Its competing phases and elements may have used any of our builds. Put on one zero, their energies agreed within 0.13 meV per atom in nine of ten, but about one magnetic run in fifty ended in another state."}, "notes": ["A learned potential took the relaxation's first steps, and DFT finished it. No distortion of lower symmetry was looked for, except any that an order of spins or orbitals brings, so the crystal may be unstable against one.", "The hull is built from a list of measured and predicted phases of these elements, in the same method. Most of those were relaxed by a learned potential and then loosely by DFT, which in a few left the potential's cell as it was.", "In our tests the cohesive energies of 22 transition metals missed by 0.4 eV per atom on average, and a compound carries its elements' errors in proportion.", "The states at the Fermi level are averaged over about 0.1 eV.", "Our list of phases has no other structure of this formula, so none was compared.", "r²SCAN leaves the 4f electron of trivalent Ce at the Fermi level, which can make an insulator a metal. A partly filled 4f shell has several states in r²SCAN, and a calculation can end in one that is up to 0.1 eV per atom above the lowest.", "r²SCAN can give a metal moments that are too large, or that the real one lacks, and can choose the wrong order.", "The moment on Ce is the spin alone, without the orbital moment, which opposes the spin and is usually larger."], "values": {"formation_energy_eV_per_atom": -0.822, "energy_above_hull_meV_per_atom": 0, "cohesive_energy_eV_per_atom": 5.0, "band_gap_eV": 0.0, "states_at_fermi_level_per_eV_per_atom": 0.53, "unenhanced_sommerfeld_coefficient_mJ_per_K2_per_mol_of_atoms": 1.26, "density_g_per_cm3": 7.03, "volume_Å3_per_atom": 17.63, "magnetic_order": "antiferromagnetic", "kind_of_order_is_decided_in_this_method": true, "net_moment_μB_per_formula_unit": 0.0, "dimensions_of_bonding": 3, "is_polar": false, "nearest_neighbours_Å": {"Ni–Ge": 2.42, "Sc–Ni": 2.72, "Ce–Ge": 3.14}, "neighbours": {"Ce": "6 Ge at 3.14 Å, 6 Ni at 3.29 Å and 2 Sc at 3.49 Å", "Sc": "6 Ni at 2.72 Å, 6 Ge at 2.83 Å and 2 Ce at 3.49 Å", "Ni": "4 Ge (3 at 2.42 and 1 at 2.74 Å), 3 Sc at 2.72 Å and 3 Ce at 3.29 Å", "Ge": "4 Ni (3 at 2.42 and 1 at 2.74 Å), 3 Sc at 2.83 Å and 3 Ce at 3.14 Å"}, "shortest_distances_of_other_pairs_Å": {"Ni–Ni": 3.49, "Ge–Ge": 3.82}, "lowest_mixture_of_other_formulas": [{"formula": "ScNiGe", "space_group": "Pnma", "share_of_atoms": 0.5, "formation_energy_eV_per_atom": -0.849, "structure_is_from": "the Materials Project"}, {"formula": "CeNiGe", "space_group": "P6_3/mmc", "share_of_atoms": 0.5, "formation_energy_eV_per_atom": -0.75, "structure_is_from": "the Materials Project"}], "energy_above_that_mixture_meV_per_atom": -23}, "structure": {"cell": {"a": 4.18, "c": 6.988}, "sites": [["Ce", "1a", 0, 0, 0], ["Sc", "1b", 0, 0, 0.5], ["Ni", "2d", "1/3", "2/3", 0.3195], ["Ge", "2d", "1/3", "2/3", 0.7118]], "relaxed_in": "r²SCAN", "before_relaxation": {"source": "a calculated one from the Alexandria database", "space_group": "P-3m1", "cell": {"a": 4.191, "c": 6.912}, "sites": [["Ce", "1a", 0, 0, 0], ["Sc", "1b", 0, 0, 0.5], ["Ni", "2d", "1/3", "2/3", 0.311], ["Ge", "2d", "1/3", "2/3", 0.7235]]}}, "notes_on_the_results": {"notes": ["The formation energy is relative to fcc Ce, hcp Sc (ferromagnetic in r²SCAN, unlike the real metal; the moments lower that metal by about 40 meV per Sc atom), ferromagnetic fcc Ni and diamond Ge.", "The relaxed crystal is itself among the listed phases, one from Alexandria."]}, "run_times": {"relaxation_and_ground_state": ["The learned potential PET-OMat, first guess at the structure, which DFT may not use (6 atoms): 8 s on 4 vCPUs (Intel Xeon).", "r²SCAN single point, 9 runs: from 9 s (6 atoms, 375 k-points, light settings) to 35 s (6 atoms, 972 k-points, spin-polarised) on 4 vCPUs (Intel Xeon), summing to 2.9 min.", "r²SCAN single point, 6 runs (spin-polarised): from 7 s (12 atoms, 250 k-points, light settings) to 2.0 min (24 atoms, 288 k-points) on 16 vCPUs, summing to 4.2 min.", "r²SCAN relaxation, 4 runs (spin-polarised): from 16 s (6 atoms, 1,152 k-points, 4 steps) to 90 s (12 atoms, 576 k-points, 5 steps) on 16 vCPUs (Intel Xeon), summing to 2.4 min.", "r²SCAN single point with band energies (24 atoms, 288 k-points, bands at 186 k-points, spin-polarised): 3.2 min on 16 vCPUs (Intel Xeon).", "Together these used 2.8 vCPU-hours."]}}